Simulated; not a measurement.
{"formula": "La6CBi2N", "space_group": "Fm-3m", "property": "plasma frequency and Fermi velocity", "method": {"name": "r²SCAN+rVV10", "program": "The DFT code and BoltzTraP2 26.3.1", "known_error": "In our tests on 28 metals, its plasma frequencies missed the measured ones by 13% in the median and were mostly too high, most of all in the magnets Fe and FeSn, at 1.7 and 2.6 times the measured."}, "notes": ["BoltzTraP2 interpolated the bands from 1240 irreducible k-points. The sums over the Fermi surface are at 300 K, without spin–orbit coupling. The plasma frequency is Drude's, unscreened. All electrons are taken to have one mean free path λ, which isn't calculated. Correlations that make electrons heavier are left out."], "structure": {"cell": {"a": 10.293}, "sites": [["La", "24e", 0.2513, 0, 0], ["C", "4a", 0, 0, 0], ["Bi", "8c", 0.25, 0.25, 0.25], ["N", "4b", 0.5, 0.5, 0.5]], "relaxed_in": "r²SCAN+rVV10", "starting_structure": "a calculated one from the Alexandria database"}, "values": {"plasma_frequency_eV": 4.35, "rms_fermi_velocity_1e5_m_per_s": 4.98, "resistivity_times_mean_free_path_1e-16_ohm_m2": 14.0}, "ground_state": {"method": "r²SCAN+rVV10", "program": "dft", "energy_above_hull_meV_per_atom": 33, "magnetic_order": "none"}, "notes_on_the_results": {"notes": ["On their own k-mesh, these sums have 0.80 states per eV and atom at the Fermi level."]}, "run_times": {"this_property": ["r²SCAN+rVV10 single point with band energies, 2 runs (10 atoms, 6×6×6 k-mesh): 17 s (bands at 20 k-points) and 20 s (bands at 35 k-points) on 4 vCPUs (AMD EPYC).", "r²SCAN+rVV10 single point with band energies, 9 runs (10 atoms, 6×6×6 k-mesh): from 12 s (bands at 84 k-points) to 46 s (bands at 1,240 k-points) on 16 vCPUs, summing to 3.3 min.", "BoltzTraP2, band interpolation and Boltzmann transport, 6 runs (10 atoms, 7 bands): from 5 s (20 irreducible k-points) to 24 s (1,240 irreducible k-points) on 4 vCPUs (Intel Xeon), summing to 54 s.", "Together these used 59 vCPU-minutes."]}}